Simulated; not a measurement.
{"formula": "LiCe3(PO4)4", "space_group": "P1", "property": "Bader charges", "method": {"name": "r²SCAN+U (U = 1 eV on Ce), with Bader's analysis of the density", "program": "our DFT code", "known_error": "In our tests on over 100 crystals, our DFT code's and VASP's mean charges of an element differed by 0.01 e in the median, and by about 0.3 e at most, in perchlorates, where our DFT code's match a calculation with all the electrons."}, "notes": ["Sites are numbered by element in the order of the structure's list, and are given only where an element's atoms differ by 0.05 e or more.", "A Bader charge is not an oxidation state: in a salt it's usually smaller, and in an alloy it also counts how the atoms share the space.", "Our own script averages the atoms' charges, and gives any maximum of the density on a bond between two like atoms of a non-metal or metalloid to those atoms.", "The remaining notes are on the crystal's structure and ground state.", "An order of f orbitals can distort a crystal far more here than it really does.", "In our tests on UO₂, CeO₂ and CeF₃, the gap in r²SCAN+U was about 1 to 3 eV too narrow (against the measured gaps in Chen and Kaltsoyannis, J. Phys. Chem. C 126, 11426, 2022; Lukens et al., Chemical Science, 2023; and Itoh et al., Journal of Luminescence, 2009).", "r²SCAN+U can choose the wrong magnetic order, or give one to a crystal that really has none."], "caution": "The crystal's structure or ground state is in some doubt; see the notes after the results.", "structure": {"cell": {"a": 5.835, "b": 5.846, "c": 9.26, "alpha": 84.18, "beta": 83.29, "gamma": 73.63}, "sites": [["Li", "1a", 0, 0, 0], ["Ce", "1a", 0.1821, 0.0786, 0.3919], ["Ce", "1a", 0.5548, 0.4544, 0.5365], ["Ce", "1a", 0.6755, 0.5947, 0.9204], ["P", "1a", 0.2979, 0.2063, 0.787], ["P", "1a", 0.4451, 0.3294, 0.1555], ["P", "1a", 0.8134, 0.7102, 0.2799], ["P", "1a", 0.9301, 0.8344, 0.6617], ["O", "1a", 0.0456, 0.3068, 0.8598], ["O", "1a", 0.1816, 0.7403, 0.58], ["O", "1a", 0.2811, 0.1686, 0.1484], ["O", "1a", 0.2951, 0.2028, 0.6181], ["O", "1a", 0.3522, 0.5832, 0.0842], ["O", "1a", 0.4047, 0.9553, 0.8556], ["O", "1a", 0.4532, 0.3339, 0.3238], ["O", "1a", 0.463, 0.374, 0.7945], ["O", "1a", 0.558, 0.7977, 0.3612], ["O", "1a", 0.6967, 0.2396, 0.0765], ["O", "1a", 0.7686, 0.6688, 0.6501], ["O", "1a", 0.8019, 0.7007, 0.1173], ["O", "1a", 0.836, 0.083, 0.5812], ["O", "1a", 0.9061, 0.4579, 0.3585], ["O", "1a", 0.9339, 0.844, 0.825], ["O", "1a", 0.9676, 0.872, 0.3002]], "relaxed_in": "r²SCAN+U (U = 1 eV on Ce)", "starting_structure": "a guess, made by putting other elements into another crystal's structure, and relaxing or resizing it with learned potentials"}, "values": {"mean_charges_e": {"Li": 0.93, "Ce": 2.5, "P": 3.87, "O": -1.5}, "charges_of_unlike_sites_e": {"Ce1": 2.48, "Ce2": 2.45, "Ce3": 2.57, "O1": -1.52, "O2": -1.5, "O3": -1.48, "O4": -1.5, "O5": -1.44, "O6": -1.49, "O7": -1.5, "O8": -1.49, "O9": -1.5, "O10": -1.49, "O11": -1.5, "O12": -1.49, "O13": -1.51, "O14": -1.5, "O15": -1.51, "O16": -1.5}, "mean_basin_volumes_Å3": {"Li": 3.7, "Ce": 15.5, "P": 2.8, "O": 14.9}}, "ground_state": {"method": "r²SCAN+U", "program": "our DFT code", "energy_above_hull_meV_per_atom": 0, "magnetic_order": "ferromagnetic", "kind_of_order_is_decided_in_this_method": false}, "notes_on_the_results": {"notes": ["The remaining notes are on the crystal's structure and ground state.", "The crystal's relaxation began in space group Cm with 24 atoms in the primitive cell, and didn't keep that symmetry.", "The magnetic order is undecided, since the lowest states are too close to rank with confidence."]}, "run_times": {"this_property": ["Our DFT code, r²SCAN+U single point with Bader charges (24 atoms, 336 k-points, spin-polarised): 16 min on 16 vCPUs (Intel Xeon)."]}}